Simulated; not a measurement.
{"material": "ZrO2 with La on 6.25% of the cation sites and compensating vacancies on 1.56% of the O sites, as a (001) film at 0% biaxial strain", "wanted": "its permittivity, stiffness and piezoelectric constants", "series": ["Fluorite oxides with 2 La on cation sites and 1 anion vacancy, in a cell of 32 formula units, as a (001) film at 0% strain: the host changes", "ZrO2 with 2 X on cation sites and 1 anion vacancy, in a cell of 32 formula units, as a (001) film at 0% strain: the element X changes", "ZrO2 with 2n La on cation sites and n anion vacancies, in a cell of 32 formula units, as a (001) film at 0% strain: the number n changes", "ZrO2 with 2 La on cation sites and 1 anion vacancy, in a cell of 32 formula units, as a (001) film: the strain changes"], "method": "Plane-wave PAW DFT in our DFT code, at 0 K, in a neutral periodic cell of 32 formula units, Zr30La2O63, with a smooth cutoff centred at 570 eV (510 in HSE06). Structures were searched with the learned potential PET-MAD, and relaxed on the forces of r²SCAN+rVV10. The cations are in one fixed quasi-random arrangement. Vacancies and guest anions are on the lowest sites that a search of each stress-free phase found. The search for the tetragonal phase leans against forms in which Hf and Zr lose their eighth bond, so such a form can lie lower. The film is a bulk cell with no surfaces, whose plane is held at this strain from the same composition's stress-free polar phase (positive is tensile). It can stretch and shear out of that plane. The other phases are clamped to that plane, each in the lowest of the orientations that fit it best. One that wasn't found may last in an orientation that fits less well. Values in r²SCAN, PBEsol and LDA are each relaxed again in that functional, on its own lattice. Gaps are between the last filled and the first empty level on four k-points that include Γ, after a search for lower electronic states, and HSE06's are on the r²SCAN+rVV10 structures. Optical permittivities and Born charges are by perturbation theory, on k-points that our DFT code refines. The ions' harmonic response, the stiffness and the Berry phases are by finite differences on the k-point (¼, ¼, ¼).", "definitions": "Permittivities are relative and at fixed strain, stiffnesses are at fixed field, and piezoelectric constants are the proper ones. All are those of one domain, with no part from moving walls, hopping defects or a change of phase. Axes 1, 2 and 3 are x, y and z, which lie along or near each cell's a, b and c. In the polar phase a is the long axis, and c points along the polarisation as counted from the fluorite structure. The tetragonal phase has a cell like the fluorite's, and its fourfold axis is that of its largest shift, which is usually a. d33f is along the normal of the film, with the plane across it clamped. A mean is a third of the trace. Stiffnesses are the slopes of the stress in the strained state, and C13 is that of σ3. The effective polar frequency is that at which one vibration with all the Born charges' strength would give the ions' part of the permittivity. The shifts are means along axis 3, for a field or a strain along it, and linearity is tested only there. Coordinations are Hoppe's effective ones.", "known_errors": ["Mean errors of r²SCAN+rVV10 against measurements at room temperature, with marks that were set beforehand: monoclinic and polar fluorites' static permittivity, 17% on 4 values (mark 25%); bulk yttria-stabilised zirconia's static permittivity, 21% on 4 values (mark 20%) and 44% on 1 change with doping, which misses; doped tetragonal and cubic films' static permittivity, 41% on 6 values (mark 25%), which misses; yttria-stabilised zirconia's optical permittivity, 9% on 1 value (mark 10%).", "For HfO2 and its alloys alone, the sizes were off by these amounts: static permittivity −31 to +145% (8 values).", "For ZrO2 and its alloys alone, the sizes were off by these amounts: static permittivity −11 to +27% (6 values); optical permittivity +9% (1 value).", "Laboratories differ by up to about half on these permittivities. Stiffnesses, piezoelectric constants, strained films and uncompensated vacancies weren't checked against measurements.", "Against denser k-meshes, in one or two doped cells, the semilocal permittivities, stiffnesses and e33 moved by 0.2% at most, and the shears' e by under 2%, but the one k-point splits tetragonal HfO2's two equal principal values by up to 6%.", "In 16 polar cells VASP, along our DFT code's patterns of shifts, differed on average by 2.9% in the ions' part of ε33, 3.7% in e33 and 0.6% in C33.", "In 3 doped hafnias, the standard deviation between two or three quasi-random arrangements was 0 to 2% in the monoclinic phase's mean static permittivity, 1 to 5% in the polar one's, 18 to 39% in the tetragonal one's and 7 to 43% in e33.", "In 5 doped zirconias, the standard deviation between two or three quasi-random arrangements was 0 to 1% in the monoclinic phase's mean static permittivity, 1 to 10% in the polar one's, 2 to 7% in the tetragonal one's and 3 to 32% in e33."], "doubts": ["Some of these results are doubtful; see the notes after them."], "phases": {"polar orthorhombic (Pca2₁)": {"mean_static_permittivity": {"r²SCAN+rVV10": 26.2, "r²SCAN": 27.1, "PBEsol": 27.5, "LDA": 25.8}, "static_permittivity_normal_to_the_film": {"r²SCAN+rVV10": 28.9, "r²SCAN": 29.8, "PBEsol": 29.8, "LDA": 28.1}, "static_permittivity_11_22_33": {"r²SCAN+rVV10": [22.4, 27.2, 28.9], "r²SCAN": [23.0, 28.4, 29.8], "PBEsol": [23.5, 29.2, 29.8], "LDA": [22.0, 27.1, 28.1]}, "mean_optical_permittivity": {"r²SCAN+rVV10": 5.01, "r²SCAN": 4.98, "PBEsol": 5.46, "LDA": 5.45}, "e33_C_per_m2": {"r²SCAN+rVV10": -1.67, "r²SCAN": -1.48, "PBEsol": -1.57, "LDA": -1.83}, "e31_C_per_m2": {"r²SCAN+rVV10": -1.64, "r²SCAN": -1.91, "PBEsol": -1.49, "LDA": -1.09}, "e32_C_per_m2": {"r²SCAN+rVV10": -1.91, "r²SCAN": -1.89, "PBEsol": -1.77, "LDA": -1.7}, "e15_C_per_m2": {"r²SCAN+rVV10": -0.3, "r²SCAN": -0.38, "PBEsol": -0.28, "LDA": -0.18}, "e24_C_per_m2": {"r²SCAN+rVV10": 0.68, "r²SCAN": 0.67, "PBEsol": 0.72, "LDA": 0.74}, "d33f_pm_per_V": {"r²SCAN+rVV10": -4.87, "r²SCAN": -4.28, "PBEsol": -4.69, "LDA": -5.29}, "C11_C22_C33_GPa": {"r²SCAN+rVV10": [340, 352, 352], "r²SCAN": [318, 351, 356], "PBEsol": [331, 344, 343], "LDA": [366, 361, 353]}, "C23_C13_C12_GPa": {"r²SCAN+rVV10": [120, 106, 133], "r²SCAN": [120, 98, 123], "PBEsol": [120, 108, 133], "LDA": [128, 125, 152]}, "C44_C55_C66_GPa": {"r²SCAN+rVV10": [82, 76, 107], "r²SCAN": [80, 70, 102], "PBEsol": [77, 72, 102], "LDA": [81, 80, 111]}, "gap_eV": {"r²SCAN+rVV10": 3.84, "r²SCAN": 3.88, "PBEsol": 3.39, "LDA": 3.37, "HSE06": 4.9}, "lattice_constants_A": {"r²SCAN+rVV10": [5.3, 5.087, 5.129], "r²SCAN": [5.317, 5.099, 5.144], "PBEsol": [5.284, 5.076, 5.117], "LDA": [5.239, 5.041, 5.077]}, "what_explains_them_in_r²SCAN+rVV10": {"angles_deg": [89.8, 89.9, 90.0], "volume_per_cation_site_A3": 34.57, "density_g_per_cm3": 6.038, "by_element": {"La": {"coordination": 6.6, "bond_A": 2.396, "bader_charge_e": 2.14, "mean_born_charge_e": 4.32, "shift_against_O_pm_per_MV_per_cm": 1.14, "shift_against_O_pm_per_percent_of_strain": -2.12}, "Zr": {"coordination": 6.6, "bond_A": 2.144, "bader_charge_e": 2.68, "mean_born_charge_e": 5.35, "shift_against_O_pm_per_MV_per_cm": 1.01, "shift_against_O_pm_per_percent_of_strain": -1.19}, "O": {"coordination": 3.3, "bond_A": 2.149, "bader_charge_e": -1.35, "mean_born_charge_e": -2.68}}, "mean_stress_in_the_plane_GPa": 0.0, "anions'_mean_polar_shift_A": 0.275, "vacancies'_and_guest_anions'_sites": [{"what": "anion vacancy", "bonded_sites": ["La", "Zr", "Zr"], "nearest_dopant_A": 2.0}], "effective_polar_frequency_per_cm": 292, "ions'_part_of_the_permittivity_33": {"linear": 24.0, "between fields of ±1 MV/cm": 24.0}, "with_the_ions_clamped": {"e33_C_per_m2": 0.61, "C33_GPa": 408}, "ions'_part_of_e33_C_per_m2": {"linear": -2.29, "between strains of ±0.5%": -2.28}}}, "tetragonal (P4₂/nmc)": {"orientation": "It has its fourfold axis in the film's plane.", "mean_static_permittivity": {"r²SCAN+rVV10": 58.2, "r²SCAN": 79.5, "PBEsol": 60.5, "LDA": 46.4}, "static_permittivity_normal_to_the_film": {"r²SCAN+rVV10": 77.6, "r²SCAN": 95.6, "PBEsol": 75.0, "LDA": 59.7}, "static_permittivity's_principal_values": {"r²SCAN+rVV10": [20.3, 62.9, 91.4], "r²SCAN": [20.1, 73.9, 144.6], "PBEsol": [21.6, 65.5, 94.4], "LDA": [21.8, 54.1, 63.1]}, "mean_optical_permittivity": {"r²SCAN+rVV10": 5.02, "r²SCAN": 4.98, "PBEsol": 5.48, "LDA": 5.48}, "gap_eV": {"r²SCAN+rVV10": 4.38, "r²SCAN": 4.42, "PBEsol": 3.95, "LDA": 3.93, "HSE06": 5.51}, "lattice_constants_A": {"r²SCAN+rVV10": [5.3, 5.087, 5.117], "r²SCAN": [5.317, 5.099, 5.132], "PBEsol": [5.284, 5.076, 5.103], "LDA": [5.239, 5.041, 5.058]}, "share_of_Hf_and_Zr_with_eight_bonds_of_those_that_vacancies_allow": {"r²SCAN+rVV10": 0.95, "r²SCAN": 0.91, "PBEsol": 0.91, "LDA": 0.95}, "what_explains_them_in_r²SCAN+rVV10": {"angles_deg": [89.3, 89.8, 90.0], "volume_per_cation_site_A3": 34.49, "density_g_per_cm3": 6.052, "by_element": {"La": {"coordination": 7.1, "bond_A": 2.419, "bader_charge_e": 2.15, "mean_born_charge_e": 4.27, "shift_against_O_pm_per_MV_per_cm": 2.81}, "Zr": {"coordination": 6.3, "bond_A": 2.143, "bader_charge_e": 2.69, "mean_born_charge_e": 5.4, "shift_against_O_pm_per_MV_per_cm": 3.51}, "O": {"coordination": 3.2, "bond_A": 2.152, "bader_charge_e": -1.35, "mean_born_charge_e": -2.71}}, "mean_stress_in_the_plane_GPa": 0.8, "anions'_mean_tetragonal_shift_along_a_b_c_A": [0.28, 0.02, 0.04], "vacancies'_and_guest_anions'_sites": [{"what": "anion vacancy", "bonded_sites": ["La", "Zr", "Zr", "Zr"], "nearest_dopant_A": 2.1}], "effective_polar_frequency_per_cm": 185, "ions'_part_of_the_permittivity_33": {"linear": 72.4, "between fields of ±1 MV/cm": 80.2}}}, "monoclinic (P2₁/c)": {"orientation": "It has its long axis (when stress-free) along the film's normal and its twofold axis in the film's plane.", "mean_static_permittivity": {"r²SCAN+rVV10": 20.6, "r²SCAN": 21.1, "PBEsol": 21.4, "LDA": 20.1}, "static_permittivity_normal_to_the_film": {"r²SCAN+rVV10": 17.5, "r²SCAN": 17.8, "PBEsol": 17.9, "LDA": 16.9}, "static_permittivity's_principal_values": {"r²SCAN+rVV10": [17.2, 22.0, 22.6], "r²SCAN": [17.5, 22.8, 23.1], "PBEsol": [17.7, 22.9, 23.7], "LDA": [16.7, 21.2, 22.3]}, "mean_optical_permittivity": {"r²SCAN+rVV10": 4.89, "r²SCAN": 4.85, "PBEsol": 5.3, "LDA": 5.3}, "gap_eV": {"r²SCAN+rVV10": 3.99, "r²SCAN": 4.02, "PBEsol": 3.52, "LDA": 3.48, "HSE06": 5.04}, "lattice_constants_A": {"r²SCAN+rVV10": [5.3, 5.087, 5.291], "r²SCAN": [5.317, 5.099, 5.328], "PBEsol": [5.284, 5.076, 5.302], "LDA": [5.239, 5.041, 5.246]}, "what_explains_them_in_r²SCAN+rVV10": {"angles_deg": [98.1, 90.1, 90.0], "volume_per_cation_site_A3": 35.31, "density_g_per_cm3": 5.912, "by_element": {"La": {"coordination": 6.1, "bond_A": 2.365, "bader_charge_e": 2.13, "mean_born_charge_e": 4.34, "shift_against_O_pm_per_MV_per_cm": 0.73}, "Zr": {"coordination": 6.6, "bond_A": 2.141, "bader_charge_e": 2.68, "mean_born_charge_e": 5.28, "shift_against_O_pm_per_MV_per_cm": 0.51}, "O": {"coordination": 3.3, "bond_A": 2.146, "bader_charge_e": -1.34, "mean_born_charge_e": -2.65}}, "mean_stress_in_the_plane_GPa": -0.8, "vacancies'_and_guest_anions'_sites": [{"what": "anion vacancy", "bonded_sites": ["La", "Zr", "Zr"], "nearest_dopant_A": 2.1}], "effective_polar_frequency_per_cm": 335, "ions'_part_of_the_permittivity_33": {"linear": 12.8, "between fields of ±1 MV/cm": 12.8}}}}, "r²SCAN+rVV10_structure_of_the_polar_phase": {"cell_A": [[10.6, 0.0, 0.0], [0.0, 10.173, 0.0], [0.012, 0.04, 10.258]], "fractional_positions": {"La": "0.9931 0.0003 0.9931; 0.7535 0.5062 0.7506", "Zr": "0.9849 0.9909 0.5011; 0.0203 0.7523 0.7452; 0.0192 0.7566 0.2484; 0.9881 0.4889 0.0003; 0.9847 0.4899 0.4973; 0.0125 0.2600 0.7483; 0.0170 0.2623 0.2548; 0.7625 0.9842 0.7434; 0.7665 0.9951 0.2554; 0.7394 0.7673 0.0184; 0.7364 0.7610 0.4931; 0.7664 0.4905 0.2494; 0.7331 0.2571 0.0027; 0.7348 0.2552 0.4993; 0.4855 0.9919 0.9980; 0.4834 0.9939 0.4966; 0.4973 0.7632 0.7402; 0.5141 0.7579 0.2478; 0.4868 0.4887 0.0059; 0.4872 0.4874 0.5041; 0.5138 0.2516 0.7519; 0.5160 0.2580 0.2518; 0.2596 0.9915 0.7503; 0.2659 0.9923 0.2487; 0.2386 0.7534 0.9993; 0.2340 0.7575 0.4966; 0.2671 0.4853 0.7493; 0.2685 0.4912 0.2540; 0.2350 0.2627 0.0057; 0.2346 0.2558 0.5005", "O": "0.8535 0.8377 0.8662; 0.8848 0.8495 0.6220; 0.8683 0.8574 0.3756; 0.8763 0.8475 0.1339; 0.9488 0.5865 0.8184; 0.8259 0.5952 0.5473; 0.9374 0.5862 0.3081; 0.8109 0.5848 0.0491; 0.8727 0.3394 0.8807; 0.8846 0.3541 0.6208; 0.8645 0.3569 0.3753; 0.8854 0.3610 0.1289; 0.9257 0.0851 0.7864; 0.8094 0.0805 0.5580; 0.9344 0.0924 0.3212; 0.8076 0.0973 0.0843; 0.6131 0.8589 0.8737; 0.6283 0.8875 0.6230; 0.6134 0.8911 0.3745; 0.6325 0.9006 0.1269; 0.5855 0.6445 0.5930; 0.6863 0.6626 0.3144; 0.5727 0.6563 0.0728; 0.6080 0.3776 0.8824; 0.6270 0.3784 0.6209; 0.6180 0.3957 0.3745; 0.6345 0.3921 0.1276; 0.6757 0.1403 0.8313; 0.5674 0.1504 0.5760; 0.6788 0.1589 0.3248; 0.5603 0.1589 0.0746; 0.3632 0.8566 0.8711; 0.3794 0.8587 0.6183; 0.3642 0.8562 0.3705; 0.3904 0.8564 0.1201; 0.4600 0.5891 0.8262; 0.3292 0.5969 0.5790; 0.4364 0.5932 0.3285; 0.3239 0.5915 0.0763; 0.3649 0.3574 0.8756; 0.3843 0.3538 0.6260; 0.3685 0.3572 0.3781; 0.3837 0.3551 0.1283; 0.4285 0.0863 0.8203; 0.3165 0.0919 0.5740; 0.4322 0.0919 0.3229; 0.3167 0.0880 0.0692; 0.1242 0.8766 0.8632; 0.1345 0.8926 0.6192; 0.1149 0.8926 0.3738; 0.1466 0.8813 0.1297; 0.1967 0.6507 0.8210; 0.0744 0.6541 0.5696; 0.1846 0.6563 0.3232; 0.0665 0.6605 0.0661; 0.1189 0.3895 0.8768; 0.1363 0.3918 0.6271; 0.1188 0.3937 0.3772; 0.1379 0.4058 0.1277; 0.1717 0.1484 0.8337; 0.0672 0.1600 0.5678; 0.1857 0.1583 0.3245; 0.0762 0.1785 0.0862"}}, "notes_on_the_results": {"doubts": ["The methods disagree widely on the tetragonal phase's mean static permittivity: from 46.4 to 79.5."]}, "run_times": ["one phase's search with PET-MAD, and its r²SCAN+rVV10 relaxations in our DFT code, 6 runs (95 atoms): 707 to 3,604 s each on 4 vCPUs (AMD EPYC).", "one phase's r²SCAN+rVV10 relaxations in our DFT code as a clamped film, with starts and steps from PET-MAD, 3 runs (95 atoms): 111 to 377 s each on 8 vCPUs (AMD EPYC, Intel Xeon).", "r²SCAN+rVV10 relaxations and responses to fields and strains, for 3 phases, in our DFT code (95 atoms): 2,432 s on 16 vCPUs (AMD EPYC).", "the phases relaxed again in r²SCAN, in our DFT code, with steps from PET-MAD (95 atoms): 303 s on 8 vCPUs (AMD EPYC).", "r²SCAN relaxations and responses to fields and strains, for 3 phases, in our DFT code (95 atoms): 1,596 s on 16 vCPUs (Intel Xeon).", "the phases relaxed again in PBEsol, in our DFT code, with steps from PET-MAD (95 atoms): 248 s on 8 vCPUs (AMD EPYC).", "PBEsol relaxations and responses to fields and strains, for 3 phases, in our DFT code (95 atoms): 1,187 s on 16 vCPUs (AMD EPYC).", "the phases relaxed again in LDA, in our DFT code, with steps from PET-MAD (95 atoms): 338 s on 8 vCPUs (Intel Xeon).", "LDA relaxations and responses to fields and strains, for 3 phases, in our DFT code (95 atoms): 1,610 s on 16 vCPUs (AMD EPYC 9755).", "HSE06 single points in our DFT code, with a search for lower electronic states (95 atoms): 1,066 s on 16 vCPUs (AMD EPYC)."]}